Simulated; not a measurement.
{"formula": "YFe2O4", "space_group": "P-1", "property": "band gap and magnetic moments under pressure", "method": {"name": "r²SCAN+U (U = 2.5 eV on Fe), from cells of slightly less and more volume with the shape and atoms relaxed, at 0 K", "program": "dft", "known_error": "In our tests of r²SCAN on nine mostly stiff crystals without moments, the gap's dE/d ln V was on average 1.0 eV from the measured one and its dE/dP 7 meV per GPa, though a soft crystal's error per GPa can be many times that, and those tests say nothing of a magnet's slopes."}, "notes": ["The remaining notes are on the crystal's structure and ground state.", "In our tests on oxides, the gap in r²SCAN with a U missed measured ones by 0.5 eV on average, and was about as often too wide as too narrow.", "r²SCAN+U can choose the wrong magnetic order, or give one to a crystal that really has none."], "caution": "The crystal's structure or ground state is in some doubt; see the notes after the results.", "structure": {"cell": {"a": 3.469, "b": 6.06, "c": 8.696, "alpha": 104.58, "beta": 89.83, "gamma": 90.34}, "sites": [["Y", "1a", 0, 0, 0], ["Y", "1e", 0.5, 0.5, 0], ["Fe", "2i", 0.0061, 0.2118, 0.6383], ["Fe", "2i", 0.5011, 0.71, 0.6431], ["O", "2i", 0.0004, 0.7122, 0.1302], ["O", "2i", 0.0132, 0.881, 0.6086], ["O", "2i", 0.4997, 0.7869, 0.8797], ["O", "2i", 0.4963, 0.6407, 0.3787]], "relaxed_in": "r²SCAN+U (U = 2.5 eV on Fe)", "starting_structure": "a calculated one from the Materials Project"}, "values": {"gap_slope_with_pressure_meV_per_GPa": -6.5, "gap_slope_with_log_volume_eV": 1.03, "least_direct_gap_slope_with_log_volume_eV": 1.03, "log_moment_slope_with_log_volume": 0.09, "hydrostatic_bulk_modulus_GPa": 157}, "ground_state": {"method": "r²SCAN+U", "program": "dft", "energy_above_hull_meV_per_atom": 39, "band_gap_eV": 1.33, "magnetic_order": "antiferromagnetic"}, "notes_on_the_results": {"notes": ["With 2% less and more volume (steps of 0.02 in ln V), and the shape and atoms relaxed, in the same magnetic order, the pressure changes by +3.27 and −3.02 GPa, which is a bulk modulus of 157 GPa. Each 1% of volume changes a by 0.31%, b by 0.30% and c by 0.39%, and the angles too.", "The r²SCAN+U gap changes by −19 meV when squeezed and by +22 meV when stretched, so dE/d ln V is 1.03 eV and dE/dP is −6.5 meV per GPa.", "The gap stays direct, so the least direct gap has nearly the same slope.", "The integral of the spin density's size, which is 1.21 μB per atom, changes by −0.19% when squeezed and by +0.18% when stretched, so d ln m/d ln V is 0.09.", "The remaining notes are on the crystal's structure and ground state.", "The crystal's structure is within 0.1 Å of space group P2/m.", "The lowest calculated mixture of competing phases rests on the fitted energy of Fe, with which that metal's compounds are usually off by 0.1 eV for each of its atoms, and seldom by over 0.3. Alloys and other metal-rich compounds of Fe are left out in r²SCAN+U, and one of them might lower the mixture."]}, "run_times": {"this_property": ["r²SCAN+U relaxation in a fixed cell, 11 runs (28 atoms, 120 k-points, spin-polarised): from 89 s (2 steps) to 18 min (6 steps) on 16 vCPUs, summing to 58 min.", "r²SCAN+U single point with band energies, 3 runs (28 atoms, 120 k-points, spin-polarised): from 69 s (bands at 76 k-points) to 83 s (bands at 82 k-points) on 16 vCPUs (AMD EPYC), summing to 3.9 min.", "Together these used 16 vCPU-hours."]}}